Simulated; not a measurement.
{"formula": "Mg3MnAu12", "space_group": "P4/mmm", "property": "Bader charges", "method": {"name": "r²SCAN, with Bader's analysis of the density", "program": "our DFT code", "known_error": "In our tests on over 100 crystals, our DFT code's and VASP's mean charges of an element differed by 0.01 e in the median, and by about 0.3 e at most, in perchlorates, where our DFT code's match a calculation with all the electrons."}, "notes": ["Sites are numbered by element in the order of the structure's list, and are given only where an element's atoms differ by 0.05 e or more.", "A Bader charge is not an oxidation state: in a salt it's usually smaller, and in an alloy it also counts how the atoms share the space.", "Our own script averages the atoms' charges, and gives any maximum of the density on a bond between two like atoms of a non-metal or metalloid to those atoms.", "Electrons between the atoms, as in an electride, count as an atom's unless the density has a maximum there.", "The values leave out spin–orbit coupling.", "The remaining notes are on the crystal's structure and ground state.", "r²SCAN can give a metal moments that are too large, or that the real one lacks, and can choose the wrong order."], "values": {"mean_charges_e": {"Mg": 1.65, "Mn": 1.08, "Au": -0.5}, "charges_of_unlike_sites_e": {"Au1": -0.55, "Au2": -0.36, "Au3": -0.55, "Au4": -0.55, "Au5": -0.46}, "mean_basin_volumes_Å3": {"Mg": 5.6, "Mn": 11.2, "Au": 20.6}}, "structure": {"cell": {"a": 4.101, "c": 16.401}, "sites": [["Mg", "1a", 0, 0, 0], ["Mg", "2g", 0, 0, 0.2507], ["Mn", "1b", 0, 0, 0.5], ["Au", "1c", 0.5, 0.5, 0], ["Au", "1d", 0.5, 0.5, 0.5], ["Au", "2h", 0.5, 0.5, 0.251], ["Au", "4i", 0, 0.5, 0.1254], ["Au", "4i", 0, 0.5, 0.3762]], "relaxed_in": "r²SCAN", "starting_structure": "a calculated one from the Alexandria database"}, "ground_state": {"method": "r²SCAN", "program": "our DFT code", "energy_above_hull_meV_per_atom": 27, "magnetic_order": "antiferromagnetic"}, "run_times": {"this_property": ["Our DFT code, r²SCAN single point with Bader charges (32 atoms, 384 k-points, spin-polarised): 2.7 min on 16 vCPUs (AMD EPYC)."]}}